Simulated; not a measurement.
{"material": "Au(111) on LaGaO₃(010) (orthorhombic perovskite structure)", "family": "metal films on oxides and halides", "design": {"metal": "Au(111)", "substrate": "LaGaO3(010)"}, "interface": "Au(111) on LaGaO₃(010) (orthorhombic perovskite structure)", "metal_structure": "fcc", "model": "A clean film on a clean face, at 0 K. It is strained to a common cell with at least six of its atoms to a layer, and never to a smaller one or a multiple of that, even where the two lattices match, so it usually meets the face at many different sites. The work of adhesion is the work to part them, or twice the metal's surface energy if that is less. The contact angle follows from it by the Young–Dupré equation.", "method": "r²SCAN+rVV10 with PAW at 450 eV, in the DFT code. The learned potential PET-MAD searched for the face's reconstruction and the film's placing, and DFT relaxed the lowest that it found, with the ceramic's lower half held and the film's outer layers rigid. There is no dipole correction. The ceramic's surface energy is that of the lowest reconstruction that PET-MAD found in short searches of the face's smallest cell and of larger ones, by r²SCAN+rVV10, with its own PAW datasets and a smooth cutoff centred on 540 eV. It was relaxed on the slab's top, and the underside's share was taken off, so that the value is for a slab with it on both faces. A longer search might lower it. Each material's crystal, the ceramic's surface energy, the metal's and an insulator's band edges were calculated once beforehand, and aren't among this design's timed runs. The crystals and edges are from the DFT code, and a surface energy whose method isn't given above is from the DFT code.", "check_against_measurements": {"summary": "The work of adhesion was compared with published wetting, mostly read at second hand (Harding 1970, Ogino 1973, Li 1992, Gladkikh 2015, and others). Nearly all is of liquid drops, whose works were divided by 0.78, the median ratio of the liquids' measured tensions to the calculated surface energies. On 46 pairs, changes were 0.73 J/m² off, against 0.84 for predicting none, but changes of substrate alone were no better than predicting none, and Fe, Co and Ni on silica came out about 1 J/m² too low. So the least change is supported only for a change of metal. A single contact angle, fitted to all pairs, does better, at 0.60. Pairs that reacted in the laboratory were left out, though some are allowed here, such as Ti on MgO. The angle was not scored, and the height and the barrier are unchecked. Three pairs that were found later, on Y₂O₃ and BaTiO₃, were missed by 0.4 to 0.6 J/m², and leave those figures nearly as they are. Only 16 of the listed crystals were compared, so the rest are unchecked, as are films of Sb, Bi and compounds.", "properties": {"work of adhesion": {"bar": "missed, with an error in a change of 0.73 J/m² where at most 0.45 was allowed, and 73% of signs right where 80% were needed", "least_change_taken_as_resolved": "0.8 J/m²"}}, "failed": {"a work of adhesion's change between two substrates": "an error in a change of 0.68 J/m², against a bar of 0.45 and 0.60 for predicting no change"}}, "warnings": ["This face is polar, so half of its outermost plane was moved to the slab's other side. A real one may be compensated otherwise."], "caution": "Some of these results are doubtful; see the notes after them.", "work_of_adhesion_J_per_m2": null, "work_to_part_J_per_m2": null, "work_to_part_before_sides_relax_J_per_m2": null, "work_to_part_by_PET_MAD_J_per_m2": null, "given_back_as_sides_relax_J_per_m2": null, "contact_angle_degrees": null, "metal_surface_energy_J_per_m2": 1.22, "ceramic_surface_energy_mean_of_both_faces_J_per_m2": 1.6, "first_layer_above_highest_ceramic_atom_angstrom": 2.09, "first_layer_to_nearest_ceramic_atom": {"Au–Ga": {"least_angstrom": 2.42, "mean_angstrom": 3.06, "film_atoms": 17, "film_atoms_near_the_least": 5, "near_means_within_angstrom": 0.35}, "Au–O": {"least_angstrom": 2.25, "mean_angstrom": 2.92, "film_atoms": 17, "film_atoms_near_the_least": 8, "near_means_within_angstrom": 0.35}, "Au–La": {"least_angstrom": 3.87, "mean_angstrom": 4.33, "film_atoms": 17, "film_atoms_near_the_least": 4, "near_means_within_angstrom": 0.35}}, "in_the_top_angstrom_of_a_cell_of_the_bare_face": "2 O and 1 Ga, for the reconstruction under the film", "area_angstrom2": 120.7, "film_principal_strains": [0.0172, -0.0408], "angle_as_laid_between_film_shortest_in_plane_bond_and_face_shortest_repeat_degrees": 6.4, "k_mesh": [3, 2, 1], "electron_barrier_with_HSE06_edges_eV": null, "ceramic_HSE06_gap_on_its_mesh_eV": 5.53, "barrier_range_over_the_middle_atoms_eV": null, "barrier_definition": "The bulk's HSE06 conduction edge, lined up on the electrostatic potential at the slab's middle atoms, less the slab's r²SCAN+rVV10 Fermi level. The range is the span of those atoms' line-ups. That span is between single sites of a thin, relaxed slab, and isn't the mean's error. In 173 test designs the innermost atoms alone moved the mean by at most about 0.25 eV.", "bulk_HSE06_and_r2SCAN_edges_seconds_on_16_CPUs": 175, "crystals": ["LaGaO₃ is indexed in Pnma, with a = 5.481 Å, b = 7.755 Å, c = 5.508 Å, as DFT relaxed it. It started from the Crystallography Open Database's entry 1526869, which PET-MAD relaxed first."], "structure_relaxed_by_PET_MAD": {"cell_angstrom": [[-5.508, 5.481, 0.0], [-11.015, -10.962, 0.0], [0.0, 0.0, 36.229]], "elements": ["Ga", "Ga", "Ga", "Ga", "O", "O", "O", "O", "O", "O", "O", "O", "La", "La", "La", "La", "La", "La", "La", "La", "O", "O", "O", "O", "O", "O", "O", "O", "O", "O", "O", "O", "O", "O", "O", "O", "Ga", "Ga", "Ga", "Ga", "Ga", "Ga", "Ga", "Ga", "O", "O", "O", "O", "O", "O", "O", "O", "La", "La", "La", "La", "La", "La", "La", "La", "O", "O", "O", "O", "O", "O", "O", "O", "O", "O", "O", "O", "O", "O", "O", "O", "Ga", "Ga", "Ga", "Ga", "Ga", "Ga", "Ga", "Ga", "O", "O", "O", "O", "O", "O", "O", "O", "La", "La", "La", "La", "La", "La", "La", "La", "O", "O", "O", "O", "O", "O", "O", "O", "O", "O", "O", "O", "O", "O", "O", "O", "Ga", "Ga", "Ga", "Ga", "Ga", "Ga", "Ga", "Ga", "O", "O", "O", "O", "O", "O", "O", "O", "La", "La", "La", "La", "La", "La", "La", "La", "O", "O", "O", "O", "O", "O", "O", "O", "O", "O", "O", "O", "O", "O", "O", "O", "Ga", "Ga", "Ga", "Ga", "Au", "Au", "Au", "Au", "Au", "Au", "Au", "Au", "Au", "Au", "Au", "Au", "Au", "Au", "Au", "Au", "Au", "Au", "Au", "Au", "Au", "Au", "Au", "Au", "Au", "Au", "Au", "Au", "Au", "Au", "Au", "Au", "Au", "Au", "Au", "Au", "Au", "Au", "Au", "Au", "Au", "Au", "Au", "Au", "Au", "Au", "Au", "Au", "Au", "Au", "Au", "Au", "Au", "Au", "Au", "Au", "Au", "Au", "Au", "Au", "Au", "Au", "Au", "Au", "Au", "Au", "Au", "Au"], "positions_angstrom": [[-8.564, -2.47, 5.793], [-8.564, -7.952, 5.793], [-3.056, 3.01, 5.793], [-3.056, -2.47, 5.793], [-9.812, -3.659, 6.017], [-9.812, -9.14, 6.017], [-4.305, 1.822, 6.017], [-4.305, -3.659, 6.017], [-8.134, -0.841, 5.5], [-8.134, -6.322, 5.5], [-13.642, -6.322, 5.5], [-2.626, -0.841, 5.5], [-8.273, -5.282, 7.557], [-13.78, -5.282, 7.557], [-2.765, 0.199, 7.557], [-8.273, 0.199, 7.557], [-11.02, -2.601, 7.788], [-11.02, -8.082, 7.788], [-5.513, 2.88, 7.788], [-5.513, -2.601, 7.788], [-5.872, -0.149, 7.71], [-5.872, -5.63, 7.71], [-11.379, -5.63, 7.71], [-0.364, -0.149, 7.71], [-7.824, -2.779, 7.572], [-13.332, -2.779, 7.572], [-13.332, -8.26, 7.572], [-7.824, 2.702, 7.572], [-9.407, -1.188, 9.303], [-9.407, -6.669, 9.303], [-14.915, -6.669, 9.303], [-3.9, -1.188, 9.303], [-9.774, -3.915, 9.35], [-9.774, -9.396, 9.35], [-4.266, 1.566, 9.35], [-4.266, -3.915, 9.35], [-8.252, -2.719, 9.644], [-8.252, -8.2, 9.644], [-13.76, -8.2, 9.644], [-2.745, -2.719, 9.644], [-5.502, -5.475, 9.578], [-11.01, -5.475, 9.578], [-11.01, -10.956, 9.578], [-5.502, 0.006, 9.578], [-7.022, -4.224, 9.857], [-12.53, -4.224, 9.857], [-1.515, 1.257, 9.857], [-7.022, 1.257, 9.857], [-6.719, -1.539, 9.954], [-12.227, -1.539, 9.954], [-12.227, -7.02, 9.954], [-6.719, 3.942, 9.954], [-8.227, -0.103, 11.526], [-8.227, -5.584, 11.526], [-13.735, -5.584, 11.526], [-2.72, -0.103, 11.526], [-5.526, -2.857, 11.596], [-11.034, -2.857, 11.596], [-11.034, -8.338, 11.596], [-5.526, 2.624, 11.596], [-10.639, -5.432, 11.536], [-16.146, -5.432, 11.536], [-5.131, 0.049, 11.536], [-10.639, 0.049, 11.536], [-8.638, -2.695, 11.57], [-8.638, -8.176, 11.57], [-3.13, 2.786, 11.57], [-3.13, -2.695, 11.57], [-6.764, -1.493, 13.217], [-12.271, -1.493, 13.217], [-12.271, -6.974, 13.217], [-6.764, 3.988, 13.217], [-7.005, -4.234, 13.217], [-12.513, -4.234, 13.217], [-1.498, 1.247, 13.217], [-7.005, 1.247, 13.217], [-5.508, -5.481, 13.499], [-11.015, -5.481, 13.499], [0.0, 0.0, 13.499], [-5.508, 0.0, 13.499], [-8.261, -2.74, 13.499], [-8.261, -8.222, 13.499], [-2.754, 2.74, 13.499], [-2.754, -2.74, 13.499], [-9.766, -3.982, 13.768], [-9.764, -9.472, 13.774], [-4.257, 1.504, 13.78], [-4.253, -3.992, 13.775], [-9.52, -1.247, 13.748], [-9.518, -6.728, 13.755], [-15.019, -6.727, 13.777], [-4.004, -1.241, 13.737], [-8.31, -5.35, 15.442], [-13.804, -5.374, 15.484], [-2.794, 0.09, 15.491], [-8.267, 0.097, 15.414], [-11.011, -2.638, 15.472], [-10.953, -8.085, 15.474], [-5.48, 2.853, 15.466], [-5.485, -2.625, 15.466], [-5.825, -0.105, 15.414], [-5.919, -5.542, 15.418], [-11.395, -5.515, 15.436], [-0.403, -0.062, 15.438], [-7.888, -2.769, 15.456], [-13.413, -2.809, 15.474], [-13.36, -8.284, 15.479], [-7.926, 2.77, 15.443], [-9.502, -1.189, 17.018], [-9.461, -6.67, 17.04], [-15.051, -6.751, 17.067], [-3.988, -1.226, 17.223], [-9.793, -3.972, 17.055], [-9.795, -9.496, 17.063], [-4.241, 1.488, 17.065], [-4.286, -4.011, 17.026], [-8.302, -2.75, 17.442], [-13.826, -2.762, 17.481], [-2.684, 2.706, 17.44], [-8.257, 2.701, 17.394], [-11.026, -0.002, 17.338], [-10.969, -5.482, 17.41], [-5.505, 5.477, 17.383], [-5.473, 0.005, 17.373], [-7.027, -4.28, 17.687], [-12.511, -4.282, 17.739], [-1.512, 1.133, 17.791], [-6.966, 1.215, 17.466], [-6.688, -1.509, 17.666], [-12.199, -1.523, 17.708], [-12.138, -7.01, 17.693], [-6.713, 3.957, 17.713], [-8.224, -0.072, 19.181], [-8.132, -5.693, 19.401], [-13.547, -5.632, 19.498], [-2.702, -0.533, 19.623], [-5.535, -2.862, 19.378], [-11.058, -2.815, 19.445], [-11.18, -8.497, 19.493], [-5.295, 2.694, 19.209], [-10.451, -5.36, 19.441], [-15.869, -5.528, 19.519], [-5.219, 0.267, 19.484], [-10.541, 0.096, 19.443], [-8.728, -2.543, 19.269], [-8.775, -8.116, 19.306], [-3.033, 2.941, 19.296], [-3.115, -2.958, 19.242], [-4.506, -1.631, 21.262], [-12.236, -1.391, 20.991], [-12.054, -7.001, 21.066], [-6.514, 3.666, 20.905], [-6.829, -4.023, 20.989], [-12.238, -4.197, 21.089], [-1.411, 0.961, 20.95], [-7.388, -0.53, 21.262], [-5.657, -5.42, 21.267], [-10.982, -5.532, 21.27], [-0.071, -0.268, 21.294], [-5.601, -0.164, 21.294], [-8.499, 5.036, 23.578], [-11.438, 9.194, 23.536], [-8.864, 7.97, 23.335], [-10.574, 3.172, 23.458], [-13.569, 7.487, 23.526], [-11.007, 6.345, 23.516], [-12.936, 1.675, 23.307], [-10.229, 0.284, 23.495], [-13.197, 4.511, 23.456], [-15.195, 0.076, 23.348], [-12.635, -1.254, 23.437], [-15.538, 2.908, 23.413], [-17.622, -1.475, 23.489], [-14.999, -2.758, 23.405], [-17.963, 1.428, 23.408], [-17.305, -4.282, 23.514], [-20.257, -0.129, 23.115], [-9.406, 6.389, 25.967], [-6.818, 5.094, 25.954], [-9.726, 9.301, 25.892], [-11.646, 4.706, 25.896], [-9.064, 3.432, 25.951], [-11.977, 7.642, 25.956], [-13.89, 3.08, 25.823], [-11.313, 1.807, 25.846], [-14.23, 5.97, 25.939], [-16.195, 1.499, 25.887], [-13.599, 0.217, 25.811], [-16.515, 4.383, 25.932], [-18.506, -0.051, 25.814], [-15.884, -1.363, 25.907], [-13.287, -2.677, 25.872], [-18.174, -2.939, 25.914], [-15.568, -4.265, 25.889], [-10.35, 7.747, 28.362], [-7.758, 6.457, 28.362], [-5.166, 5.167, 28.362], [-12.618, 6.135, 28.362], [-10.026, 4.845, 28.362], [-7.434, 3.555, 28.362], [-14.885, 4.522, 28.362], [-12.294, 3.233, 28.362], [-9.702, 1.943, 28.362], [-17.153, 2.91, 28.362], [-14.561, 1.621, 28.362], [-11.97, 0.331, 28.362], [-19.421, 1.298, 28.362], [-16.829, 0.009, 28.362], [-14.237, -1.281, 28.362], [-19.097, -1.603, 28.362], [-16.505, -2.893, 28.362], [-8.406, 4.952, 30.729], [-11.322, 9.144, 30.729], [-8.73, 7.854, 30.729], [-10.674, 3.34, 30.729], [-13.59, 7.532, 30.729], [-10.998, 6.242, 30.729], [-12.942, 1.728, 30.729], [-10.35, 0.439, 30.729], [-13.266, 4.63, 30.729], [-15.209, 0.116, 30.729], [-12.618, -1.173, 30.729], [-15.533, 3.018, 30.729], [-17.477, -1.496, 30.729], [-14.885, -2.786, 30.729], [-17.801, 1.406, 30.729], [-17.153, -4.398, 30.729], [-20.069, -0.206, 30.729]]}, "structure_relaxed_by_DFT": {"cell_angstrom": [[-5.508, 5.481, 0.0], [-11.015, -10.962, 0.0], [0.0, 0.0, 36.229]], "elements": ["Ga", "Ga", "Ga", "Ga", "O", "O", "O", "O", "O", "O", "O", "O", "La", "La", "La", "La", "La", "La", "La", "La", "O", "O", "O", "O", "O", "O", "O", "O", "O", "O", "O", "O", "O", "O", "O", "O", "Ga", "Ga", "Ga", "Ga", "Ga", "Ga", "Ga", "Ga", "O", "O", "O", "O", "O", "O", "O", "O", "La", "La", "La", "La", "La", "La", "La", "La", "O", "O", "O", "O", "O", "O", "O", "O", "O", "O", "O", "O", "O", "O", "O", "O", "Ga", "Ga", "Ga", "Ga", "Ga", "Ga", "Ga", "Ga", "O", "O", "O", "O", "O", "O", "O", "O", "La", "La", "La", "La", "La", "La", "La", "La", "O", "O", "O", "O", "O", "O", "O", "O", "O", "O", "O", "O", "O", "O", "O", "O", "Ga", "Ga", "Ga", "Ga", "Ga", "Ga", "Ga", "Ga", "O", "O", "O", "O", "O", "O", "O", "O", "La", "La", "La", "La", "La", "La", "La", "La", "O", "O", "O", "O", "O", "O", "O", "O", "O", "O", "O", "O", "O", "O", "O", "O", "Ga", "Ga", "Ga", "Ga", "Au", "Au", "Au", "Au", "Au", "Au", "Au", "Au", "Au", "Au", "Au", "Au", "Au", "Au", "Au", "Au", "Au", "Au", "Au", "Au", "Au", "Au", "Au", "Au", "Au", "Au", "Au", "Au", "Au", "Au", "Au", "Au", "Au", "Au", "Au", "Au", "Au", "Au", "Au", "Au", "Au", "Au", "Au", "Au", "Au", "Au", "Au", "Au", "Au", "Au", "Au", "Au", "Au", "Au", "Au", "Au", "Au", "Au", "Au", "Au", "Au", "Au", "Au", "Au", "Au", "Au", "Au", "Au"], "positions_angstrom": [[-8.564, -2.47, 5.793], [-8.564, -7.952, 5.793], [-3.056, 3.01, 5.793], [-3.056, -2.47, 5.793], [-9.812, -3.659, 6.017], [-9.812, -9.14, 6.017], [-4.305, 1.822, 6.017], [-4.305, -3.659, 6.017], [-8.134, -0.841, 5.5], [-8.134, -6.322, 5.5], [-13.642, -6.322, 5.5], [-2.626, -0.841, 5.5], [-8.273, -5.282, 7.557], [-13.78, -5.282, 7.557], [-2.765, 0.199, 7.557], [-8.273, 0.199, 7.557], [-11.02, -2.601, 7.788], [-11.02, -8.082, 7.788], [-5.513, 2.88, 7.788], [-5.513, -2.601, 7.788], [-5.872, -0.149, 7.71], [-5.872, -5.63, 7.71], [-11.379, -5.63, 7.71], [-0.364, -0.149, 7.71], [-7.824, -2.779, 7.572], [-13.332, -2.779, 7.572], [-13.332, -8.26, 7.572], [-7.824, 2.702, 7.572], [-9.407, -1.188, 9.303], [-9.407, -6.669, 9.303], [-14.915, -6.669, 9.303], [-3.9, -1.188, 9.303], [-9.774, -3.915, 9.35], [-9.774, -9.396, 9.35], [-4.266, 1.566, 9.35], [-4.266, -3.915, 9.35], [-8.252, -2.719, 9.644], [-8.252, -8.2, 9.644], [-13.76, -8.2, 9.644], [-2.745, -2.719, 9.644], [-5.502, -5.475, 9.578], [-11.01, -5.475, 9.578], [-11.01, -10.956, 9.578], [-5.502, 0.006, 9.578], [-7.022, -4.224, 9.857], [-12.53, -4.224, 9.857], [-1.515, 1.257, 9.857], [-7.022, 1.257, 9.857], [-6.719, -1.539, 9.954], [-12.227, -1.539, 9.954], [-12.227, -7.02, 9.954], [-6.719, 3.942, 9.954], [-8.227, -0.103, 11.526], [-8.227, -5.584, 11.526], [-13.735, -5.584, 11.526], [-2.72, -0.103, 11.526], [-5.526, -2.857, 11.596], [-11.034, -2.857, 11.596], [-11.034, -8.338, 11.596], [-5.526, 2.624, 11.596], [-10.639, -5.432, 11.536], [-16.146, -5.432, 11.536], [-5.131, 0.049, 11.536], [-10.639, 0.049, 11.536], [-8.638, -2.695, 11.57], [-8.638, -8.176, 11.57], [-3.13, 2.786, 11.57], [-3.13, -2.695, 11.57], [-6.764, -1.493, 13.217], [-12.271, -1.493, 13.217], [-12.271, -6.974, 13.217], [-6.764, 3.988, 13.217], [-7.005, -4.234, 13.217], [-12.513, -4.234, 13.217], [-1.498, 1.247, 13.217], [-7.005, 1.247, 13.217], [-5.508, -5.481, 13.499], [-11.015, -5.481, 13.499], [0.0, 0.0, 13.499], [-5.508, 0.0, 13.499], [-8.261, -2.74, 13.499], [-8.261, -8.222, 13.499], [-2.754, 2.74, 13.499], [-2.754, -2.74, 13.499], [-9.762, -3.982, 13.782], [-9.759, -9.472, 13.783], [-4.254, 1.501, 13.791], [-4.249, -3.992, 13.785], [-9.523, -1.248, 13.769], [-9.521, -6.729, 13.773], [-15.023, -6.731, 13.789], [-4.008, -1.246, 13.761], [-8.3, -5.358, 15.429], [-13.802, -5.378, 15.463], [-2.78, 0.088, 15.469], [-8.271, 0.092, 15.399], [-11.012, -2.639, 15.456], [-10.961, -8.098, 15.454], [-5.48, 2.849, 15.441], [-5.487, -2.642, 15.448], [-5.848, -0.098, 15.418], [-5.915, -5.522, 15.425], [-11.408, -5.506, 15.441], [-0.399, -0.047, 15.441], [-7.878, -2.764, 15.47], [-13.402, -2.806, 15.483], [-13.354, -8.283, 15.488], [-7.911, 2.757, 15.454], [-9.504, -1.188, 17.046], [-9.473, -6.671, 17.043], [-15.05, -6.75, 17.075], [-3.989, -1.225, 17.227], [-9.787, -3.969, 17.068], [-9.789, -9.484, 17.081], [-4.232, 1.484, 17.065], [-4.273, -4.002, 17.059], [-8.294, -2.746, 17.442], [-13.821, -2.752, 17.47], [-2.693, 2.708, 17.434], [-8.251, 2.711, 17.39], [-11.022, 0.009, 17.334], [-10.973, -5.477, 17.376], [-5.496, 5.482, 17.375], [-5.468, 0.002, 17.34], [-7.005, -4.257, 17.712], [-12.496, -4.262, 17.763], [-1.493, 1.151, 17.821], [-6.94, 1.231, 17.526], [-6.696, -1.489, 17.706], [-12.219, -1.497, 17.718], [-12.161, -6.991, 17.71], [-6.725, 3.983, 17.721], [-8.222, -0.063, 19.178], [-8.136, -5.655, 19.38], [-13.543, -5.644, 19.464], [-2.675, -0.475, 19.592], [-5.502, -2.827, 19.364], [-11.043, -2.812, 19.398], [-11.126, -8.456, 19.442], [-5.321, 2.672, 19.173], [-10.456, -5.373, 19.43], [-15.874, -5.502, 19.479], [-5.141, 0.256, 19.501], [-10.541, 0.108, 19.441], [-8.739, -2.569, 19.284], [-8.779, -8.095, 19.312], [-3.063, 2.916, 19.302], [-3.087, -2.909, 19.259], [-4.443, -1.621, 21.3], [-12.231, -1.388, 21.008], [-12.049, -6.996, 21.068], [-6.469, 3.675, 20.952], [-6.825, -4.014, 20.996], [-12.246, -4.196, 21.078], [-1.343, 1.001, 21.036], [-7.315, -0.623, 21.211], [-5.65, -5.415, 21.24], [-10.976, -5.524, 21.239], [-0.008, -0.258, 21.245], [-5.553, -0.166, 21.29], [-8.548, 5.044, 23.51], [-11.524, 9.196, 23.475], [-8.916, 8.002, 23.359], [-10.597, 3.144, 23.414], [-13.603, 7.442, 23.469], [-11.037, 6.356, 23.506], [-12.966, 1.67, 23.226], [-10.246, 0.256, 23.475], [-13.208, 4.493, 23.393], [-15.228, 0.08, 23.327], [-12.664, -1.256, 23.364], [-15.562, 2.904, 23.394], [-17.67, -1.444, 23.413], [-15.046, -2.742, 23.367], [-18.003, 1.442, 23.324], [-17.38, -4.248, 23.422], [-20.315, -0.118, 23.123], [-9.406, 6.397, 25.873], [-6.833, 5.108, 25.832], [-9.746, 9.32, 25.797], [-11.633, 4.693, 25.791], [-9.068, 3.43, 25.842], [-11.99, 7.651, 25.867], [-13.883, 3.057, 25.753], [-11.313, 1.789, 25.763], [-14.218, 5.953, 25.852], [-16.206, 1.492, 25.796], [-13.587, 0.207, 25.723], [-16.516, 4.363, 25.841], [-18.522, -0.038, 25.724], [-15.887, -1.35, 25.81], [-13.292, -2.68, 25.774], [-18.176, -2.92, 25.816], [-15.594, -4.243, 25.783], [-10.344, 7.727, 28.194], [-7.753, 6.437, 28.194], [-5.161, 5.148, 28.194], [-12.612, 6.115, 28.194], [-10.02, 4.825, 28.194], [-7.429, 3.536, 28.194], [-14.88, 4.503, 28.194], [-12.288, 3.213, 28.194], [-9.696, 1.924, 28.194], [-17.148, 2.891, 28.194], [-14.556, 1.601, 28.194], [-11.964, 0.312, 28.194], [-19.416, 1.279, 28.194], [-16.824, -0.011, 28.194], [-14.232, -1.3, 28.194], [-19.092, -1.623, 28.194], [-16.5, -2.913, 28.194], [-8.401, 4.933, 30.562], [-11.316, 9.124, 30.562], [-8.725, 7.835, 30.562], [-10.668, 3.321, 30.562], [-13.584, 7.512, 30.562], [-10.992, 6.222, 30.562], [-12.936, 1.709, 30.562], [-10.344, 0.419, 30.562], [-13.26, 4.61, 30.562], [-15.204, 0.097, 30.562], [-12.612, -1.193, 30.562], [-15.528, 2.998, 30.562], [-17.472, -1.515, 30.562], [-14.88, -2.805, 30.562], [-17.796, 1.386, 30.562], [-17.148, -4.417, 30.562], [-20.064, -0.226, 30.562]]}, "notes_on_the_results": {"warnings": ["The film wasn't laid on the reconstruction whose surface energy is given, but on a costlier one. On the lower one its height, its structure and any barrier could differ a good deal."], "why_null": "Values of work_of_adhesion_J_per_m2, work_to_part_J_per_m2, work_to_part_before_sides_relax_J_per_m2, work_to_part_by_PET_MAD_J_per_m2, given_back_as_sides_relax_J_per_m2, contact_angle_degrees, electron_barrier_with_HSE06_edges_eV and barrier_range_over_the_middle_atoms_eV that aren't known to be sound are left out."}, "run_times": ["search of a film's placings with PET-MAD (228 atoms): 417 s on 16 vCPUs (AMD EPYC).", "r²SCAN+rVV10 relaxation of a slab, 6 runs (68 to 228 atoms): 119 to 4,902 s each on 16 vCPUs (AMD EPYC, Intel Xeon).", "r²SCAN+rVV10 levels of a slab (228 atoms): 669 s on 16 vCPUs (Intel Xeon)."]}